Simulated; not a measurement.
{"formula": "Ba2Mg3Si4", "space_group": "C2/m", "property": "Seebeck coefficient against doping and temperature", "of": {"carriers": "electrons"}, "method": {"name": "Boltzmann equation at a constant relaxation time, on r²SCAN's bands with spin–orbit coupling", "program": "The DFT code and BoltzTraP2 26.3.1", "known_error": "In our tests on six undoped semimetals at 300 K, it had the wrong sign in four, and missed the measured coefficients by 9 to 177 μV/K. In later tests with the DFT code on ScAs and WSi₂, whose bands overlap by over 1 eV, it had the right signs, and missed their small coefficients by up to 7 μV/K. Our only test on a doped crystal whose bands overlap by over 0.1 eV in r²SCAN was Cu₃SbSe₄, which is really a semiconductor, and there it missed measured coefficients by up to 340 μV/K."}, "notes": ["BoltzTraP2 interpolated the bands from 744 k-points that symmetry leaves distinct, and misses further points near the edges by about 13 meV.", "Each mass is that of one parabolic band with as many electrons and the same conductivity or Seebeck coefficient. Those are of the electrons alone, and count the undoped crystal's own among them.", "The values without an axis are for grains of all orientations side by side. In so low a symmetry the axes are the conductivity's principal ones, which are found anew at each doping and temperature.", "While one sign of carrier conducts, the coefficient depends on how the relaxation time changes with energy, and not on its length. The second set of values has scattering in proportion to the density of states, which in doped crystals missed measurements by more, nearly always falling short, and sometimes had the wrong sign. Among undoped semimetals it had the measured sign in CoSi, NbP, NbAs, TaAs and ScAs, but on r²SCAN's bands not in Fe₂VAl.", "Doping only moves the Fermi level in the static crystal's bands, which is crude at 10²¹ per cm³. Phonon drag and polarons are left out, and whether the crystal can be so doped or so heated isn't calculated."], "caution": "Some of these results are doubtful; see the notes after them.", "structure": {"cell": {"a": 12.092, "b": 4.627, "c": 15.677, "beta": 94.86}, "sites": [["Ba", "4i", 0.0595, 0, 0.3654], ["Ba", "4i", 0.1585, 0, 0.0898], ["Mg", "4i", 0.1042, 0, 0.8448], ["Mg", "4i", 0.2192, 0, 0.5688], ["Mg", "4i", 0.3388, 0, 0.2948], ["Si", "4i", 0.2787, 0, 0.7455], ["Si", "4i", 0.401, 0, 0.4702], ["Si", "4i", 0.4407, 0, 0.0576], ["Si", "4i", 0.4754, 0, 0.7954]], "relaxed_in": "r²SCAN", "starting_structure": "a calculated one from the Materials Project"}, "values": {"seebeck_coefficient_microvolt_per_K": null}, "ground_state": {"method": "r²SCAN", "program": "dft", "energy_above_hull_meV_per_atom": 0, "magnetic_order": "none"}, "notes_on_the_results": {"notes": ["The interpolation misses further points near the edges by about 13 meV, which is more than our check allows. So the figures are only a guide, and aren't counted as this crystal's values.", "The undoped crystal's own electrons and holes change the coefficient by 10 μV/K or more up to 10²¹ per cm³ at 300 K, up to 10²¹ at 600 K and up to 10²¹ at 900 K, and the second set's often at heavier doping and lower temperature too. Those values hang on the overlap, and on giving electrons and holes the same relaxation time. r²SCAN can close a real gap. HSE06 gives these bands no gap.", "The bands have an overlap of 0.33 eV, against an overlap of 0.31 eV without spin–orbit coupling. A narrow gap or an overlap can change much with the method, and these results with it.", "Within 0.3 eV of their bottom, the conduction bands have minima at the zone-boundary point k = (0, 0, 0.5) (one valley), at a point near k = (0.98, 0.14, −0.33) (4 valleys, 0.03 eV higher), at a point near k = (0.55, 0, −0.46) (2 valleys, 0.06 eV higher), at the zone-boundary point k = (0.5, 0.5, 0) (2 valleys, 0.10 eV higher) and further off at other points. Here k is in the reciprocal axes of the conventional cell. Valleys with a barrier of under 15 meV between them count as one.", "If the real crystal has a gap, even HSE06 may leave it too narrow or closed, since the structure was relaxed without one, which can move the bonds that set it.", "The undoped values hang on the overlap, and the coefficient above all on the assumption that electrons and holes have the same relaxation time. At 300, 600 and 900 K the two sets disagree even in its sign, so the bands alone don't settle it.", "The highest power factor is sought among the dopings of 10¹⁷ to 10²¹ per cm³ that give the coefficient the carriers' own sign, and leave the Fermi level within 0.5 eV of the overlap. At 600 and 900 K it is still rising at one of those limits. At 300, 600 and 900 K its coefficient is under 100 μV/K in size, so the carriers' own conduction of heat would leave a poor thermoelectric."]}, "run_times": {"this_property": ["r²SCAN+SOC single point with band energies, 5 runs (18 atoms, 120 k-points): from 45 s (bands at 34 k-points) to 3.1 min (bands at 216 k-points) on 16 vCPUs (AMD EPYC), summing to 9.8 min.", "BoltzTraP2, band interpolation and Boltzmann transport (18 atoms, 14 bands, 744 irreducible k-points): 22 s on 4 vCPUs (AMD EPYC).", "BoltzTraP2, band interpolation and search for valleys (18 atoms, 14 bands, 744 irreducible k-points): 18 s on 4 vCPUs (AMD EPYC).", "Together these used 2.7 vCPU-hours."]}}